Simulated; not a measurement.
{"formula": "Hf7Co2Sn2", "space_group": "Imm2", "property": "Mössbauer parameters", "of": {"nucleus": "119Sn"}, "method": {"name": "r²SCAN", "program": "dft", "known_error": "In our tests its isomer shifts missed 27 measured ones by 0.12 mm/s on average, and its splittings were typically a quarter off, and too large for tin(II)."}, "notes": ["The parameters are for atoms at rest. Velocities are for the γ ray of 23.87 keV. The splitting has the sign of eQVzz, for the excited level's tabulated quadrupole moment Q of −132 mb (Stone, IAEA, INDC(NDS)-0833, 2021). A site's number counts its element's sites in the structure's order.", "The isomer shift is against CaSnO₃ or SnO₂, from the density at the nucleus by a straight line that is fitted to the measured shifts of 27 sites. How well it ranks similar crystals hasn't been tested.", "Spin–orbit coupling is left out, which can move the gradients at and beside Hf and Sn. In our tests it moved some heavy elements' by next to nothing, and Bi's in Bi₂Se₃ by over half.", "The remaining notes are on the crystal's structure and ground state.", "r²SCAN puts the magnetic metals Cr, Fe and Co too low in energy beside many of their compounds, so one that has been made can seem unstable, most of all where that element is among its competing phases."], "values": {"sites": {"Sn1": {"isomer_shift_mm_per_s": 1.91, "quadrupole_splitting_mm_per_s": -2.2, "Vzz_1e21_V_per_m2": 26.4, "asymmetry": 0.16, "Vzz_axis": "along a"}, "Sn2": {"isomer_shift_mm_per_s": 1.81, "quadrupole_splitting_mm_per_s": -1.85, "Vzz_1e21_V_per_m2": 20.8, "asymmetry": 0.67, "Vzz_axis": "along a"}}, "mean_isomer_shift_mm_per_s": 1.86}, "structure": {"cell": {"a": 3.336, "b": 14.833, "c": 9.05}, "sites": [["Hf", "2a", 0, 0, 0], ["Hf", "4d", 0, 0.1428, 0.4399], ["Hf", "4d", 0, 0.3218, 0.6438], ["Hf", "4d", 0, 0.343, 0.2783], ["Co", "4d", 0, 0.2312, 0.9541], ["Sn", "2a", 0, 0, 0.6705], ["Sn", "2b", 0, 0.5, 0.7857]], "relaxed_in": "r²SCAN", "starting_structure": "a calculated one from the Alexandria database"}, "ground_state": {"method": "r²SCAN", "program": "dft", "energy_above_hull_meV_per_atom": 111, "magnetic_order": "none"}, "notes_on_the_results": {"notes": ["By Löwdin's projections, Sn1's valence shell holds 1.39 s and 3.09 p electrons, of which the p orbital along the axis of Vzz holds 0.83 electrons, and the two across it 1.13 each on average; Sn2's valence shell holds 1.34 s and 3.09 p electrons, of which the p orbital along the axis of Vzz holds 0.88 electrons, and the two across it 1.11 each on average. These counts move charge from anions to cations, so they compare only between sites with like neighbours, and to about 0.03 electron. In our tests such counts followed large changes of a gradient, but not always those of about 10%. In a few test crystals an s electron was worth about +3.6 mm/s of shift, and a p electron −0.4."]}, "run_times": {"this_property": ["r²SCAN single point with electric field gradients (11 atoms, 900 k-points): 81 s on 16 vCPUs (Intel Xeon).", "r²SCAN single point with electric field gradients (11 atoms, 432 k-points): 2.9 min on 4 vCPUs (Intel Xeon).", "r²SCAN single point (11 atoms, 432 k-points): 3.9 min on 4 vCPUs (Intel Xeon).", "Together these used 48 vCPU-minutes."]}}